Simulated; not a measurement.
{"formula": "GeSi15", "space_group": "P1", "property": "electric field gradients and quadrupole couplings", "method": {"name": "r²SCAN", "program": "dft", "known_error": "In our tests on 74 crystals, 83 quadrupole couplings of various elements lay typically 10% from the measured ones, and within 25% four times in five, though small ones can be far off."}, "notes": ["The gradients are for atoms at rest. Vzz is the tensor's principal value of largest size. A coupling is the size of eQVzz/h, for the isotope's tabulated quadrupole moment Q (Stone, IAEA, INDC(NDS)-0833, 2021). A site's number counts its element's sites in the structure's order."], "caution": "Some of these results are doubtful; see the notes after them.", "structure": {"cell": {"a": 7.718, "b": 8.628, "c": 11.573, "alpha": 107.35, "beta": 90, "gamma": 116.57}, "sites": [["Ge", "1a", 0, 0, 0], ["Ge", "1a", 0.1883, 0.8741, 0.2509], ["Si", "1a", 0.0295, 0.5575, 0.1235], ["Si", "1a", 0.0632, 0.6244, 0.7505], ["Si", "1a", 0.0952, 0.1892, 0.8727], ["Si", "1a", 0.125, 0.2498, 0.5003], ["Si", "1a", 0.1564, 0.8118, 0.6255], ["Si", "1a", 0.2192, 0.4371, 0.3753], ["Si", "1a", 0.2507, 0.4994, 0.9998], ["Si", "1a", 0.2864, 0.0656, 0.1255], ["Si", "1a", 0.3133, 0.1243, 0.7494], ["Si", "1a", 0.3443, 0.6876, 0.8758], ["Si", "1a", 0.3757, 0.749, 0.5016], ["Si", "1a", 0.4065, 0.3117, 0.6246], ["Si", "1a", 0.4391, 0.3762, 0.2508], ["Si", "1a", 0.4725, 0.9376, 0.3781], ["Si", "1a", 0.5012, 0.0001, 0.0001], ["Si", "1a", 0.5316, 0.5623, 0.1253], ["Si", "1a", 0.5619, 0.6235, 0.7506], ["Si", "1a", 0.5939, 0.1865, 0.8748], ["Si", "1a", 0.6264, 0.2507, 0.5004], ["Si", "1a", 0.6566, 0.8118, 0.6265], ["Si", "1a", 0.6871, 0.8742, 0.251], ["Si", "1a", 0.7196, 0.4383, 0.3757], ["Si", "1a", 0.7492, 0.4979, 1], ["Si", "1a", 0.7789, 0.0629, 0.1275], ["Si", "1a", 0.8126, 0.1252, 0.7495], ["Si", "1a", 0.8421, 0.6828, 0.874], ["Si", "1a", 0.8749, 0.7499, 0.5014], ["Si", "1a", 0.9071, 0.313, 0.6251], ["Si", "1a", 0.9375, 0.3747, 0.251], ["Si", "1a", 0.9664, 0.9376, 0.377]], "relaxed_in": "r²SCAN", "starting_structure": "a calculated one from the Open Quantum Materials Database"}, "values": {"sites": {"Ge1": {"Vzz_1e21_V_per_m2": -0.27, "asymmetry": 0.33, "Vzz_axis": "towards a neighbouring Si", "isotope": "73Ge", "quadrupole_coupling_size_MHz": 1.29, "highest_NQR_line_MHz": 0.213}, "Ge2": {"Vzz_1e21_V_per_m2": 0.192, "asymmetry": 0.52, "Vzz_axis": "at 12° to its shortest bond (to Si)", "isotope": "73Ge", "quadrupole_coupling_size_MHz": 0.912, "highest_NQR_line_MHz": 0.149}, "Si1": {"Vzz_1e21_V_per_m2": 0.82, "asymmetry": 0.05}, "Si2": {"Vzz_1e21_V_per_m2": 0.084, "asymmetry": 0.66}, "Si3": {"Vzz_1e21_V_per_m2": 0.81, "asymmetry": 0.02}, "Si4": {"Vzz_1e21_V_per_m2": -0.083, "asymmetry": 0.98}, "Si5": {"Vzz_1e21_V_per_m2": 0.051, "asymmetry": 0.48}, "Si6": {"Vzz_1e21_V_per_m2": 0.028, "asymmetry": 0.96}, "Si7": {"Vzz_1e21_V_per_m2": 0.106, "asymmetry": 0.53}, "Si8": {"Vzz_1e21_V_per_m2": -0.82, "asymmetry": 0.96}, "Si9": {"Vzz_1e21_V_per_m2": -0.063, "asymmetry": 0.93}, "Si10": {"Vzz_1e21_V_per_m2": -0.079, "asymmetry": 0.55}, "Si11": {"Vzz_1e21_V_per_m2": 0.079, "asymmetry": 0.96}, "Si12": {"Vzz_1e21_V_per_m2": 0.022, "asymmetry": 0.83}, "Si13": {"Vzz_1e21_V_per_m2": -0.119, "asymmetry": 0.67}, "Si14": {"Vzz_1e21_V_per_m2": 0.77, "asymmetry": 0.14}, "Si15": {"Vzz_1e21_V_per_m2": -0.125, "asymmetry": 0.94}, "Si16": {"Vzz_1e21_V_per_m2": 0.071, "asymmetry": 0.82}, "Si17": {"Vzz_1e21_V_per_m2": -0.078, "asymmetry": 0.42}, "Si18": {"Vzz_1e21_V_per_m2": 0.072, "asymmetry": 0.99}, "Si19": {"Vzz_1e21_V_per_m2": 0.048, "asymmetry": 0.14}, "Si20": {"Vzz_1e21_V_per_m2": 0.057, "asymmetry": 0.47}, "Si21": {"Vzz_1e21_V_per_m2": 0.11, "asymmetry": 0.5}, "Si22": {"Vzz_1e21_V_per_m2": 0.045, "asymmetry": 0.63}, "Si23": {"Vzz_1e21_V_per_m2": 0.099, "asymmetry": 0.48}, "Si24": {"Vzz_1e21_V_per_m2": 0.81, "asymmetry": 0.06}, "Si25": {"Vzz_1e21_V_per_m2": 0.083, "asymmetry": 0.61}, "Si26": {"Vzz_1e21_V_per_m2": 0.81, "asymmetry": 0.02}, "Si27": {"Vzz_1e21_V_per_m2": 0.04, "asymmetry": 0.35}, "Si28": {"Vzz_1e21_V_per_m2": 0.032, "asymmetry": 0.84}, "Si29": {"Vzz_1e21_V_per_m2": 0.097, "asymmetry": 0.68}, "Si30": {"Vzz_1e21_V_per_m2": 0.77, "asymmetry": 0.09}}}, "ground_state": {"method": "r²SCAN", "program": "dft", "energy_above_hull_meV_per_atom": 2, "magnetic_order": "none"}, "notes_on_the_results": {"notes": ["By Löwdin's projections, Ge1's p orbital along the axis of Vzz holds 0.94 electrons, and the two across it 0.94 each on average; Ge2's p orbital along the axis of Vzz holds 0.94 electrons, and the two across it 0.94 each on average. These counts move charge from anions to cations, so they compare only between sites with like neighbours, and to about 0.03 electron. In our tests an imbalance of under 0.2 electron followed the gradient poorly.", "Where the asymmetry is near 1, Vzz's sign and axis say little.", "The remaining notes are on the crystal's structure and ground state.", "At its size, the gap in r²SCAN is typically 20 to 40% too narrow, by our tests, and can be under half the real one."]}, "run_times": {"this_property": ["r²SCAN single point with electric field gradients (32 atoms, 75 k-points): 25 s on 16 vCPUs (AMD EPYC).", "r²SCAN single point (32 atoms, 75 k-points): 36 s on 16 vCPUs (AMD EPYC).", "Together these used 16 vCPU-minutes."]}}